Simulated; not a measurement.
{"formula": "Ba2CuF7", "space_group": "C2/c", "property": "electronic permittivity and Born charges", "method": {"name": "HSE06 perturbation theory, with the ions held, on the structure from r²SCAN", "program": "dft", "known_error": "In our tests of HSE06 on 19 crystals without moments, the electronic permittivity was typically 2% from the measured one, and at worst 35% too low."}, "notes": ["The indices and the reflectance, at normal incidence, hold well below the gap and above the vibrations, and the polarisability is by Clausius and Mossotti's relation. A single permittivity is a mean over directions, and the single index and the reflectance follow from the mean electronic permittivity. The principal indices are listed lowest first, and the birefringence is their spread.", "Tensors have x along a and y in the plane of a and b, and a Born tensor is that of the atom at its site's listed position, with a row for each direction of the field. An element's sites are numbered in the structure's order.", "The structure's stability wasn't tested in HSE06.", "The remaining notes are on the crystal's structure and ground state.", "In our tests on oxides and fluorides of Cu or Ag that is beyond divalent, the gap in r²SCAN was typically 45 to 65% narrower than HSE06's, which may itself be too wide."], "caution": "Some of these results are doubtful; see the notes after them.", "structure": {"cell": {"a": 12.308, "b": 8.178, "c": 8.421, "beta": 131.87}, "sites": [["Ba", "8f", 0.1698, 0.0886, 0.0845], ["Cu", "4e", 0, 0.3724, 0.25], ["F", "4e", 0, 0.1081, 0.25], ["F", "8f", 0.0814, 0.3783, 0.14], ["F", "8f", 0.1308, 0.1762, 0.7474], ["F", "8f", 0.1779, 0.3977, 0.4998]], "relaxed_in": "r²SCAN", "starting_structure": "a calculated one from the Alexandria database"}, "values": {"electronic_permittivity": 2.51, "refractive_index": 1.58, "principal_refractive_indices": [1.485, 1.62, 1.643], "birefringence": 0.158, "reflectance_below_the_gap": 0.051, "electronic_polarisability_Å3_per_formula_unit": 12.6, "electronic_permittivity_tensor": [[2.65, 0, 0.03], [0, 2.21, 0], [0.03, 0, 2.68]], "born_charges_e": [{"site": "Ba", "mean": 2.7, "tensor": [[2.61, -0.21, 0.04], [0.05, 2.55, 0.15], [-0.08, 0.11, 2.95]]}, {"site": "Cu", "mean": 2.19, "tensor": [[2.54, 0, 0.04], [0, 1.68, 0], [0.25, 0, 2.35]]}, {"site": "F1", "mean": -1.28, "tensor": [[-1.02, 0, -0.01], [0, -1.49, 0], [-0.06, 0, -1.35]]}, {"site": "F2", "mean": -0.88, "tensor": [[-1.38, 0.07, 0.3], [0.07, -0.74, -0.12], [0.29, -0.09, -0.52]]}, {"site": "F3", "mean": -1.33, "tensor": [[-1.29, -0.13, 0.02], [-0.17, -1.28, -0.21], [0.05, -0.12, -1.41]]}, {"site": "F4", "mean": -0.95, "tensor": [[-0.7, -0.11, -0.39], [-0.16, -0.63, -0.15], [-0.36, -0.12, -1.53]]}]}, "ground_state": {"method": "r²SCAN", "program": "dft", "energy_above_hull_meV_per_atom": 121, "magnetic_order": "none"}, "notes_on_the_results": {"notes": ["Where the gap without exact exchange is narrow or closed, as it is here, HSE06's electronic permittivity can be far off."]}, "run_times": {"this_property": ["HSE06 single point (20 atoms, 3×3×3 k-mesh): 34 s on 16 vCPUs (Intel Xeon).", "HSE06 DFPT permittivity and Born charges with their ground state (20 atoms, 3×3×3 k-mesh, further k-points of its own for the field's response): 1.7 min on 32 vCPUs (Intel Xeon).", "Together these used 62 vCPU-minutes."]}}